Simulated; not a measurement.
{"formula": "SrAu3Bi3", "space_group": "P6_3/m", "property": "Mössbauer parameters", "of": {"nucleus": "197Au"}, "method": {"name": "r²SCAN+rVV10", "program": "dft", "known_error": "Those of linear gold(I) were 11 to 38% too small, and those of square-planar gold(III) up to 1.9 mm/s off, most of all where the measured one is near zero."}, "notes": ["Spin–orbit coupling is left out, which can move the gradients at and beside Au and Bi. In our tests it moved some heavy elements' by next to nothing, and Bi's in Bi₂Se₃ by over half.", "The line was fitted to shifts from −1.47 to +2.45 mm/s, so one outside that range may be further off."], "structure": {"cell": {"a": 9.49, "c": 4.815}, "sites": [["Sr", "2c", "1/3", "2/3", 0.25], ["Au", "6h", 0.4707, 0.0647, 0.25], ["Bi", "6h", 0.2915, 0.2319, 0.25]], "relaxed_in": "r²SCAN+rVV10", "starting_structure": "a calculated one from the Alexandria database"}, "values": {"sites": {"Au": {"isomer_shift_mm_per_s": null, "quadrupole_splitting_mm_per_s": 2.37, "Vzz_1e21_V_per_m2": 22.1, "asymmetry": 0.28, "Vzz_axis": "at right angles to c"}}}, "ground_state": {"method": "r²SCAN+rVV10", "program": "dft", "energy_above_hull_meV_per_atom": 2, "magnetic_order": "none"}, "notes_on_the_results": {"notes": ["The parameters are for atoms at rest. Velocities are for the γ ray of 77.3 keV. The splitting has the sign of eQVzz, for the ground level's tabulated quadrupole moment Q of +547 mb (Stone, IAEA, INDC(NDS)-0833, 2021).", "At Au the isomer shift comes out as +2.86 mm/s.", "By Löwdin's projections in the DFT code, Au's d orbitals hold 9.69 electrons, and dxy + dx²−y² − (dxz + dyz)/2 − dz² is −0.04, with z along the axis of Vzz. These counts move charge from anions to cations, so they compare only between sites with like neighbours, and to about 0.03 electron. A positive imbalance makes Vzz more positive, but uneven p orbitals, which aren't counted, often outweigh it.", "The isomer shift is against a source in Pt, from the density at the nucleus by a straight line that is fitted to the measured shifts of 12 sites. It misses those by nearly a fifth of their range, so the shift isn't given as a value."]}, "run_times": {"this_property": ["r²SCAN+rVV10 single point with electric field gradients (14 atoms, 637 k-points): 37 s on 4 vCPUs (Intel Xeon).", "r²SCAN+rVV10 single point with electric field gradients on a coarser k-mesh as a check (14 atoms, 270 k-points): 56 s on 4 vCPUs (Intel Xeon).", "r²SCAN+rVV10 single point (14 atoms, 270 k-points): 19 s on 16 vCPUs (AMD EPYC).", "Together these used 11 vCPU-minutes."]}}